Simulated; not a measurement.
{"formula": "InAlTe3", "space_group": "Cc", "property": "point defect", "of": {"defect": "Al vacancy"}, "method": {"name": "r²SCAN+rVV10 supercell at one k-point, searched from several starting structures in PBEsol, corrected for its size, and set against HSE06's band edges", "program": "VASP 6.6.1, with our DFT code for the band edges and the permittivity, and pydefect 0.10.1 for the correction"}, "notes": ["Charges from +1 to −3 were calculated, in a supercell of 50 atoms whose images lie 11.8 Å apart. There, at one mean-value k-point, away from Γ, VASP relaxed 37 defect structures with PBEsol, and then, with r²SCAN+rVV10, the best at each charge that the defect held. A relaxation stops, often at its first step in the second functional, once it is predicted to gain under 4 meV more in the first or 8 meV in the second, and that gain is counted. One that runs out of steps may have up to 50 meV left. The size correction (after Kumagai and Oba) uses a static permittivity of 10.4 to 13.3 by axis.", "The remaining notes are on the crystal's structure and ground state.", "The gap in r²SCAN+rVV10 is typically 20 to 30% too narrow, by our tests.", "With spin–orbit coupling a gap in r²SCAN+rVV10 is usually too narrow, so it needn't be nearer the real one than the gap without."], "caution": "Some of these results are doubtful; see the notes after them.", "values": {"host_band_gap_eV": 1.6, "stable_charges": [1, 0, -1, -2, -3], "transition_levels": [{"charges": "+1/0", "above_valence_band_eV": 0.21, "below_conduction_band_eV": 1.4}, {"charges": "0/-1", "above_valence_band_eV": 0.48, "below_conduction_band_eV": 1.12}, {"charges": "-1/-2", "above_valence_band_eV": 1.05, "below_conduction_band_eV": 0.56}, {"charges": "-2/-3", "above_valence_band_eV": 1.31, "below_conduction_band_eV": 0.29}], "formation_energy_with_fermi_level_at_valence_band_top_eV": {"+1": 1.16, "0": 1.36, "-1": 1.85, "-2": 2.9, "-3": 4.21}, "formation_energy_with_fermi_level_in_mid_gap_eV": 1.05, "growth_for_these_energies": {"favours_the_defect": "most", "chemical_potentials_from_elements_at_0_K_eV": {"Al": -1.29}, "in_equilibrium_with": ["solid In₂Te₃ from our own calculations", "solid Al₂Te₅ from the Materials Project"]}, "opposite_growth": {"chemical_potentials_from_elements_at_0_K_eV": {"Al": -0.78}, "in_equilibrium_with": ["solid Al₂Te₃ from the Materials Project", "solid InTe (structure by analogy)"], "adds_to_formation_energy_eV": 0.51}, "unpaired_electrons": {"+1": 0, "0": 1, "-1": 0, "-2": 1, "-3": 0}, "capture_of_a_carrier": {"charge_before": -2, "captures": "hole", "zero_phonon_line_eV": 1.05, "relaxation_energy_eV": 0.52, "mean_phonon_energy_meV": 8, "huang_rhys_factor": 65.2, "classical_barrier_to_nonradiative_capture_eV": 0.14, "emission_peak_if_radiative_eV": 0.53, "emission_width_at_300_K_eV": 0.39}}, "structure": {"cell": {"a": 7.405, "b": 13.027, "c": 7.349, "beta": 106.73}, "sites": [["In", "4a", 0, 0.2481, 0], ["Al", "4a", 0.0296, 0.4167, 0.5079], ["Te", "4a", 0.3629, 0.0712, 0.6335], ["Te", "4a", 0.3873, 0.4259, 0.6466], ["Te", "4a", 0.4001, 0.2603, 0.0996]], "relaxed_in": "r²SCAN+rVV10", "starting_structure": "a calculated one, made by putting other elements into a structure from the Materials Project or the Crystallography Open Database and relaxing it with the learned potential PET-OMat"}, "ground_state": {"method": "r²SCAN+rVV10", "program": "our DFT code", "energy_above_hull_meV_per_atom": 0, "magnetic_order": "none"}, "notes_on_the_results": {"notes": ["Aligned by the mean electrostatic potential, HSE06's valence-band top lies 0.24 eV below r²SCAN+rVV10's, and its conduction-band bottom 0.17 eV above r²SCAN+rVV10's, whose gap is 1.20 eV with the supercell's settings. These values leave out spin–orbit coupling, which narrows the ground state's gap by 0.14 eV. Unless it is said below, a deep level stays put while those edges move, so its depth changes by that edge's shift.", "At a charge of −3, its 4 nearest Te (at first 2.55 to 2.68 Å away) move by up to 0.3 Å inwards. At a charge of −2, with one unpaired electron and 75% of the atoms' spin on two Te, its 4 nearest Te (at first 2.55 to 2.68 Å away) move by up to 0.1 Å outwards and 0.7 Å inwards. At a charge of −1, one Te atom nearby moves 1.5 Å towards the site, and then has 1 In at 2.82 Å and 1 Te at 2.83 Å. At a charge of 0, with one unpaired electron and 79% of the atoms' spin on two Te, one Te atom nearby moves 1.7 Å towards the site, and then has 1 In at 2.88 Å and 2 Te at 2.90 to 3.41 Å. At a charge of +1, one Te atom nearby moves 1.9 Å towards the site, and then has 2 Te at 2.84 to 3.15 Å and 1 In at 2.98 Å, and 4 atoms have between them formed 3 Te–Te bonds of 2.84 to 3.22 Å.", "At a charge of −2 the defect can capture a hole from the valence-band top, which frees 1.05 eV. The atoms then move, by 10.5 amu^½ Å in mass-weighted distance, and give 0.52 eV to phonons, so the emission peaks at 0.53 eV. Of that relaxation, 0.09 eV is the correction for the cell's size, mostly for the ions' polarisation beyond it. The motion and its forces are only those within the cell. By the forces that set off that motion, the phonons' mean energy is 8 meV, and so the Huang–Rhys factor is 65. That makes the band 0.15 eV wide at half its height in the cold, and 0.39 eV at 300 K. The two states' parabolas cross 0.14 eV up, which is the classical barrier to capture without light. Any error in HSE06's gap passes into these energies. Stiff modes rule the phonons' mean energy, so the Huang–Rhys factor is a lower bound. In our tests in GaN, this method's emission peaks were 0.15 to 0.9 eV too low.", "At a charge of −1 or above, the vacancy's holes can bond the anions around it in many ways. So further starting structures brought those anions together, or moved one towards the empty site. The most promising new structures, if any, were also relaxed in r²SCAN+rVV10, and count where it finds them clearly lower. A still lower one isn't ruled out. That near the conduction-band bottom, and at so high a charge, (−2/−3) may not lie in the gap at all, given the error of the correction for the cell's size.", "With the Fermi level less than 0.20 eV below the conduction-band bottom its energy is below zero, so it would form until it had pushed the Fermi level back.", "The size correction reaches 1.6 eV, so the energy at a charge of −3 is less sure. The level (+1/0) lies inside r²SCAN's own valence band, and would leave the gap if it moved with that edge to HSE06's. Only the nearest neighbours are listed, so longer bonds may be left out."], "on_the_method": {"known_error": "This sort of defect wasn't checked systematically, but donors' levels deeper than 0.1 eV were 0.4 eV from measured ones on average, and anion vacancies' 0.6 eV; formation energies were 0.5 eV off for Schottky and Frenkel pairs, nearly all in halides, and a like calculation of neutral oxygen vacancies was 0.8 eV off."}}, "run_times": {"this_property": ["Our DFT code, r²SCAN single point, 2 runs (10 atoms): 8 s (3×3×3 k-mesh) and 29 s (5×5×5 k-mesh) on 4 vCPUs (Intel Xeon 6975P-C).", "Our DFT code, r²SCAN single point with band energies, 2 runs (10 atoms, 3×3×3 k-mesh): 10 s (bands at 26 k-points) and 93 s (bands at 79 k-points) on 4 vCPUs (AMD EPYC).", "Our DFT code, r²SCAN single point with band energies (10 atoms, 3×3×3 k-mesh, bands at 17 k-points): 6 s on 16 vCPUs (Intel Xeon).", "Our DFT code, HSE06 single point with band energies (10 atoms, 45 k-points, bands at 4 k-points): 2.6 min on 16 vCPUs (AMD EPYC).", "Our DFT code, r²SCAN single point with band energies (10 atoms, 4×4×4 k-mesh, bands at 4 k-points): 19 s on 4 vCPUs (AMD EPYC).", "Our DFT code, r²SCAN DFPT Γ-point phonons, permittivity and Born charges with their ground state (10 atoms, 45 k-points, 5×5×5 k-mesh for the density and further k-points of its own for the field's response): 2.6 min on 16 vCPUs (AMD EPYC).", "pydefect, finite-size charge corrections, 41 runs: 2 to 3 s each on 4 vCPUs, summing to 1.7 min.", "Its runs, timed or not, include those on the perfect crystal, and any on an element, but not those behind its hull of competing phases."]}}